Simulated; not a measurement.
{"formula": "KAgUTe3", "space_group": "Cmcm", "property": "magnetic ground state among collinear orders", "method": {"name": "r²SCAN+rVV10", "program": "dft", "known_error": "On compounds of Ce, Yb and the actinides in our tests, it told rightly whether a magnet has a net moment or is an antiferromagnet in 29 of 41, and gave moments to 30 of 43 that have no magnetic order. Its competing phases and elements may have used any of our builds. Put on one zero, their energies agreed within 0.13 meV per atom in nine of ten, but about one magnetic run in fifty ended in another state."}, "notes": ["The moments are spins alone, and a site's is that within a sphere whose radius is about 0.4 of its atom's shortest bond.", "A label such as Te1 counts that element's sites, in the structure's order.", "The values with spin–orbit coupling rest on a further run, with no atom moved and the spins started along c. All the others leave it out. A small change in an actinide's spin doesn't show that the coupling matters little.", "A partly filled 5f shell has several states in r²SCAN, and a calculation can end in one that is up to 0.1 eV per atom above the lowest, with another gap and another ranking of the magnetic orders.", "The moments on uranium are the spins alone, without the orbital moment, which opposes the spin and is usually as large or larger. The real moments on uranium, and their order, may be quite different, or they may vanish.", "With moments on an open 5f shell, the gap in r²SCAN+rVV10 was typically one to two thirds of HSE06's in our tests, both without spin–orbit coupling, which may narrow them.", "With spin–orbit coupling a gap in r²SCAN+rVV10 is usually too narrow, so it needn't be nearer the real one than the gap without."], "caution": "Some of these results are doubtful; see the notes after them.", "values": {"magnetic_order": "antiferromagnetic", "kind_of_order_is_decided_in_this_method": true, "net_moment_μB_per_formula_unit": 0.0, "site_moments_μB": {"U": [2.2, -2.2], "Te1": [0.06, -0.06]}, "with_spin_orbit": {"sizes_of_spin_moments_μB": {"U": 2.03}}, "without_it_on_the_same_k_points": {"sizes_of_spin_moments_μB": {"U": 2.2}}, "list_of_orders": [{"order": "the ground state's order (spins opposed in all of the U–U pairs at 4.42 Å, none at 5.75 Å and half at 7.99 Å)", "energy_meV_per_magnetic_atom": -9.3}, {"order": "spins opposed in all of the U–U pairs at 4.42 Å, half at 5.75 Å and half at 7.99 Å", "energy_meV_per_magnetic_atom": -5.8}, {"order": "spins opposed in all of the U–U pairs at 4.42 Å, all at 5.75 Å and half at 7.99 Å", "energy_meV_per_magnetic_atom": -2.4}, {"order": "spins opposed in none of the U–U pairs at 4.42 Å, none at 5.75 Å and all at 7.99 Å", "energy_meV_per_magnetic_atom": -1.2}, {"order": "parallel spins", "energy_meV_per_magnetic_atom": 0}]}, "structure": {"cell": {"a": 4.424, "b": 15.362, "c": 11.497}, "sites": [["K", "4c", 0, 0.2463, 0.25], ["Ag", "4c", 0, 0.537, 0.25], ["U", "4a", 0, 0, 0], ["Te", "4c", 0, 0.9257, 0.25], ["Te", "8f", 0, 0.364, 0.5499]], "relaxed_in": "r²SCAN+rVV10", "starting_structure": "a calculated one from the Open Quantum Materials Database"}, "ground_state": {"method": "r²SCAN+rVV10", "program": "dft", "energy_above_hull_meV_per_atom": 0}, "notes_on_the_results": {"notes": ["By their coarse meshes of k-points, the list's energies can be several meV off.", "Spins are opposed in all of the U–U pairs at 4.42 Å and in none at 5.75 Å. The spins form alternating (110) layers, 4.3 Å apart.", "This is the lowest state found from ten collinear starts. The list's distances and energies, per U, are from rougher runs with fewer k-points, on the structure relaxed from parallel spins. With the full k-points, and relaxed only where that promised a gain, this state lies 9.1 meV per U below parallel spins. Relaxing this order promised next to no gain, so its structure is the one to which the parallel start relaxed. The list leaves out further states, from +22 up.", "The ground state's band edges weren't searched for again with spin–orbit coupling, so its gap with that may be too wide."]}}